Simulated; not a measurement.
{"formula": "Tl2AgInBr6", "space_group": "P2_1/c", "property": "relaxed structure and formation energy", "method": {"name": "r²SCAN+rVV10", "program": "our DFT code"}, "notes": ["A learned potential took the relaxation's first steps, and DFT finished it. No distortion of lower symmetry was looked for, except any that an order of spins or orbitals brings, so the crystal may be unstable against one.", "The values with spin–orbit coupling rest on a further run, with no atom moved. All the others leave it out. In our tests on six compounds, our DFT code and VASP differed by 0.01 eV per atom on average in the coupling's effect on the formation energy.", "The hull is built from a list of measured and predicted phases of these elements, in the same method. Most of those were relaxed by a learned potential and then loosely by DFT, which in a few left the potential's cell as it was.", "In our tests the cohesive energies of 22 transition metals missed by 0.4 eV per atom on average, and a compound carries its elements' errors in proportion.", "Without spin–orbit coupling, which lowers free atoms of Tl, Pb, Bi and Po, the cohesive energy is too high.", "A label such as Br1 counts that element's sites, in the structure's order.", "The formation energy is relative to hcp Tl, fcc Ag, fcc In and solid Br₂.", "Our list of phases has no other structure of this formula, so none was compared.", "r²SCAN+rVV10 puts Cu's and Ag's filled d levels too high, so such a compound's gap is typically 1 to 2 eV too narrow, and can close."], "values": {"formation_energy_eV_per_atom": -0.882, "energy_above_hull_meV_per_atom": 3, "cohesive_energy_eV_per_atom": 2.82, "band_gap_eV": 1.62, "gap_is_direct": true, "least_direct_gap_eV": 1.62, "density_g_per_cm3": 6.11, "volume_Å3_per_atom": 30.2, "magnetic_order": "none", "formation_energy_with_spin_orbit_eV_per_atom": -0.843, "band_gap_with_spin_orbit_eV": 1.59, "least_direct_gap_with_spin_orbit_eV": 1.59, "dimensions_of_bonding": 3, "is_polar": false, "nearest_neighbours_Å": {"In–Br": 2.69, "Ag–Br": 2.8, "Tl–Br": 3.3}, "neighbours": {"Tl": "8 Br at 3.30 to 3.58 Å [1 more Br at 4.06 Å]", "Ag": "6 Br (2 at 2.80, 2 at 2.83 and 2 at 2.84 Å) [AgBr₆ octahedron, angles 87 to 93°]", "In": "6 Br (4 at 2.69 and 2 at 2.71 Å) [InBr₆ octahedron]", "Br1": "1 In at 2.69 Å, 1 Ag at 2.84 Å (In–Br–Ag 147°) and 3 Tl (1 at 3.30, 1 at 3.47 and 1 at 3.57 Å)", "Br2": "1 In at 2.71 Å, 1 Ag at 2.80 Å (In–Br–Ag 149°) and 3 Tl (1 at 3.35, 1 at 3.52 and 1 at 3.58 Å)", "Br3": "1 In at 2.69 Å, 1 Ag at 2.83 Å (In–Br–Ag 154°) and 2 Tl at 3.30 and 3.31 Å"}, "lowest_mixture_of_other_formulas": [{"formula": "Tl3InBr6", "space_group": "P4_2/m", "share_of_atoms": 0.667, "formation_energy_eV_per_atom": -0.996, "structure_is_by_analogy": true}, {"formula": "AgBr", "space_group": "Fm-3m", "share_of_atoms": 0.2, "formation_energy_eV_per_atom": -0.436, "structure_is_from": "the Materials Project"}, {"formula": "InBr3", "space_group": "C2/m", "share_of_atoms": 0.133, "formation_energy_eV_per_atom": -1.007, "structure_is_from": "the Materials Project"}], "energy_above_that_mixture_meV_per_atom": 3}, "structure": {"cell": {"a": 7.238, "b": 7.769, "c": 12.853, "beta": 123.33}, "sites": [["Tl", "4e", 0.2159, 0.086, 0.7501], ["Ag", "2a", 0, 0, 0], ["In", "2d", 0.5, 0, 0.5], ["Br", "4e", 0.1519, 0.1847, 0.4603], ["Br", "4e", 0.282, 0.7002, 0.4636], ["Br", "4e", 0.3422, 0.0042, 0.2556]], "relaxed_in": "r²SCAN+rVV10", "before_relaxation": {"source": "a calculated one from the Alexandria database", "space_group": "P2_1/c", "cell": {"a": 7.55, "b": 7.915, "c": 13.15, "beta": 124.67}, "sites": [["Tl", "4e", 0.2259, 0.0784, 0.7499], ["Ag", "2a", 0, 0, 0], ["In", "2d", 0.5, 0, 0.5], ["Br", "4e", 0.1636, 0.1906, 0.4582], ["Br", "4e", 0.2707, 0.7088, 0.4602], ["Br", "4e", 0.3409, 0.01, 0.2534]]}}, "notes_on_the_results": {"notes": ["Through its 8 Br, Tl shares faces with 1 Ag and 1 In, edges with 4 Tl, 2 Ag and 2 In, and corners with 6 Tl, 1 Ag and 1 In. Through its 6 Br, Ag shares faces with 2 Tl, edges with 4 Tl, and corners with 2 Tl and 6 In. Through its 6 Br, In shares faces with 2 Tl, edges with 4 Tl, and corners with 2 Tl and 6 Ag.", "No moments survive from a start with parallel spins.", "The band gap is direct, at Γ."], "on_the_method": {"known_error": "On compounds with a large volume per atom in our tests, it missed measured formation enthalpies by 0.06 eV per atom and volumes by 1.7% on average. Its competing phases and elements may have used any of our builds. Put on one zero, their energies agreed within 0.13 meV per atom in nine of ten, but about one magnetic run in fifty ended in another state."}}, "run_times": {"relaxation_and_ground_state": ["The learned potential PET-MAD, first guess at the structure, which DFT may not use (20 atoms): 9 s on 4 vCPUs (AMD EPYC).", "Our DFT code, r²SCAN+rVV10 single point (20 atoms, 18 k-points, spin-polarised): 10 s on 16 vCPUs (Intel Xeon).", "Our DFT code, r²SCAN+rVV10 single point (20 atoms, 12 k-points): 11 s on 4 vCPUs (Intel Xeon).", "Our DFT code, r²SCAN+rVV10 relaxation, 2 runs (20 atoms): 16 s (72 k-points, 2 steps) and 26 s (18 k-points, 7 steps) on 16 vCPUs (Intel Xeon).", "Our DFT code, r²SCAN+rVV10 single point with band energies, 2 runs (20 atoms, 24 k-points): 15 s (bands at 25 k-points) and 21 s (bands at 53 k-points) on 16 vCPUs (Intel Xeon).", "Our DFT code, r²SCAN+rVV10+SOC single point with band energies (20 atoms, 12 k-points, bands at 12 k-points): 19 s on 16 vCPUs (Intel Xeon).", "Together these used 30 vCPU-minutes."]}}